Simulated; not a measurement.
{"formula": "Sc3Bi2As", "space_group": "Fddd", "property": "orbital make-up of the electronic states", "method": {"name": "r²SCAN+rVV10, with Löwdin's projections of the states", "program": "our DFT code", "known_error": "In our tests on 61 crystals, our DFT code and VASP agreed within 0.05 eV on a centre and 1 point on a share nine times in ten, but another choice of orbitals often changes a share by 10 to 60% of itself, and typically moves a centre by 0.1 eV, or by 0.3 for an early metal's d and 0.7 for a metal's p."}, "notes": ["Our DFT code projects the states on free atoms' orbitals, made orthogonal by Löwdin's method, and our own script averages over energy, so counts and shares are approximate.", "A shell's centre is the mean energy of the middle 80% of its filled states, over all its element's atoms, and its marks are the means around their 10% and 90% points. Its count includes its share of the bonds, so a formally empty shell has one too.", "Energies are from the Fermi level, and states are counted down to −17 eV. A shell may have gaps between its marks, so its centre is a mean and needn't be a level. Weight in a distant band can pull a mark far out, and the centre too.", "Densities of states are of both spins, and are converged to about 5%, except beside narrow peaks and in dips. Those at the Fermi level are averaged over about 0.1 eV, so beside a steep edge they take in its tail.", "The rest of the states lies in shells that aren't named, such as most elements' outer s, or in no orbital, as between the atoms. Most metals' empty p shells aren't projected on, so their neighbours' counts and shares take in part of that weight.", "The d shell of Sc is wide enough to take in part of the neighbours' states, so its weight in the filled states and at the Fermi level can be too high.", "These states are calculated without spin–orbit coupling, which would split Bi 6p."], "values": {"filled_shells": {"Sc 3d": {"electrons_per_atom": 1.8, "centre_eV": -2.26, "lower_mark_eV": null, "upper_mark_eV": -0.8}, "Bi 6s": {"electrons_per_atom": 1.7, "centre_eV": -10.97, "lower_mark_eV": -11.7, "upper_mark_eV": -9.8}, "Bi 6p": {"electrons_per_atom": 3.9, "centre_eV": -2.46, "lower_mark_eV": -4.2, "upper_mark_eV": -1.0}, "As 4s": {"electrons_per_atom": 1.6, "centre_eV": -11.05, "lower_mark_eV": -11.6, "upper_mark_eV": -10.2}, "As 4p": {"electrons_per_atom": 4.1, "centre_eV": -3.04, "lower_mark_eV": -4.3, "upper_mark_eV": -1.8}}, "states_at_the_fermi_level_per_eV_per_atom": 0.16, "mean_states_per_eV_per_atom_in_ranges_from_the_fermi_level": {"−1.5 to 0 eV": 0.39, "−0.3 to 0 eV": 0.16, "0 to 0.3 eV": 0.2, "0 to 1.5 eV": 0.54}, "shares_at_the_fermi_level_percent": {"Sc 3d": 69, "Bi 6p": 22, "As 4p": 5, "the rest": 4}, "states_at_the_fermi_level_per_eV_per_atom_of_its_element": {"Sc 3d": 0.22, "Bi 6s": 0.001, "Bi 6p": 0.11, "As 4s": 0.001, "As 4p": 0.046}}, "structure": {"origin_choice": 2, "cell": {"a": 8.235, "b": 11.626, "c": 24.533}, "sites": [["Sc", "16e", 0.3515, 0.125, 0.125], ["Sc", "32h", 0.1146, 0.3655, 0.2126], ["Bi", "16g", 0.125, 0.125, 0.3773], ["Bi", "16g", 0.125, 0.125, 0.5445], ["As", "16g", 0.125, 0.125, 0.0415]], "relaxed_in": "r²SCAN+rVV10", "starting_structure": "a calculated one from the Alexandria database"}, "ground_state": {"method": "r²SCAN+rVV10", "program": "our DFT code", "energy_above_hull_meV_per_atom": 33, "magnetic_order": "none"}, "notes_on_the_results": {"notes": ["Part of Sc 3d lies far down, among the s bands, which pull its lower mark down to −6.7 eV, so that isn't given as a value.", "Within 1.5 eV of the Fermi level the density of states, per eV and atom and averaged over about 0.1 eV, is highest (1.13) at the upper end of that range. Within 1.5 eV of the Fermi level it is lowest (0.15) at −0.10 eV."]}, "run_times": {"this_property": ["Our DFT code, r²SCAN+rVV10 single point with density of states (24 atoms, 6×6×6 k-mesh, 10×10×10 k-mesh for the density of states): 5.3 min on 16 vCPUs (Intel Xeon)."]}}